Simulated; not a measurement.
{"step": "Ir(hfac)(CO)2* + O* → Ir(CO)2* + CF3C(O)2CHC(CF3)O*", "covered_by": "O*, 8 in the cell, or 5.0 a nm²", "abbreviations": {"hfac": "hexafluoroacetylacetonate, C5HO2F6"}, "face": "Ir(111)", "about": "Part of a network of reactions for the thermal atomic layer deposition of Ir on itself. The slab was cut from the crystal at rev-vdW-DF2's lattice (a = 3.859 Å), and is 11.1 Å thick, with its lowest 67% of atoms held. In rev-vdW-DF2's tests of this slab with Cl, CO and an adatom, a finer k-mesh than the energies' moved an energy of adsorption by up to 0.02 eV (1.0%), a wider cell (where the site was the same) by 0.05 eV (2.3%), and more held layers by 0.06 eV (2.9%), where the percentages are of those energies' mean size.", "method": "Plane-wave PAW DFT in our DFT code. rev-vdW-DF2 made the structures and vibrations, from starts that learned potentials proposed, and r²SCAN+rVV10, optB88-vdW and RPBE are single points on those structures. optB88-vdW is close kin to rev-vdW-DF2, so their agreement shows little. RPBE has no dispersion, so it binds large fragments too weakly, to the slab and to each other. A star marks what is adsorbed. Energies are electronic, with no zero-point energy unless they say so. PET-MAD ran with D3 dispersion. The slab is Ir150, with its lowest 100 atoms held, in a cell of 1.61 nm² by 30 Å, with a dipole correction. Its k-mesh is 2×2 shifted for structures and 3×3 shifted for energies, which are extrapolated from a Gaussian smearing of 0.2 eV. Each energy had a search for lower electronic states. rev-vdW-DF2's also tested for a magnet, and the other methods have spin only where it found one. In a bond or a structure the slab's atoms are marked (s) and the layer's (l), and z is from the slab's highest atom under the layer alone. Atoms count as bonded within 1.22 times the sum of their covalent radii plus 0.1 Å, and hollows of different stacking aren't told apart. Wavenumbers are with the slab held still, so by the reduced mass the stretch of a bond to one of its atoms is too low, by up to about half where that atom is much the lighter. The layer is held still too, so the stretch of a heavy atom's bond to one of its light atoms can be several times too low. The layer's copies are spectators, and whatever the equation names is added to them. Every structure has that same count, which stay whole on the slab but are arranged anew, and its energy is taken against the layer alone, as its own search arranged it, which needn't be the lowest way. What is added can squeeze the spectators into the rest of a small cell, which can cost more than on a wide face at this coverage. Only a metal atom that is added, bare or in a complex, may bond to spectators, and not if one of its ligands is their like. Any other bond to one counts as another species, and so as another step. Whether such a layer would form, or last at a process's temperature, isn't tested here. Each reactant and product is at its lowest found, in a cell of its own with the whole layer. But Ir(hfac)(CO)2* was sought by landing the free molecule, so a lower form may lie behind a barrier. A path may pass through such a form, and the values still count from the given one.", "the_layer_alone_in_rev-vdW-DF2": {"copies_by_their_bonds": {"O to 3 Ir": 8}}, "search": "The learned potential PET-MAD began 64 scans, and refined the lowest. Another search began from a low pose of Ir(hfac)(CO)2* that DFT had relaxed. DFT tried only the lowest few paths, and a lower one may exist. Moves between sites, of the spectators too, are taken to be faster than the step.", "known_errors": ["Against 15 barriers of small molecules on Ru, Rh, Ir and NiAl, derived from measurements (three are those of functionals that match molecular beams, one of them RPBE), the mean absolute error was 0.41 eV (46% of the mean size) in rev-vdW-DF2, 0.50 (55%) in r²SCAN+rVV10, 0.35 (39%) in optB88-vdW and 0.16 (18%) in RPBE. On average rev-vdW-DF2 put the 7 from the gas 0.56 eV (77%) too low, the 5 splittings on the surface 0.29 eV (31%) too low and the 3 recombinations 0.28 eV (22%) too high. In rev-vdW-DF2, 29 differences between them of over 0.2 eV (0.87 on average) were 58% off, and 86% had the right sign. So rev-vdW-DF2 missed our pass mark (0.2 eV and 25%, with differences under 50% off and 85% right in sign). RPBE met it. Trends between faces are barely tested. No measured case had a halogen, a precursor or a large ligand, or was on Mo or a silicide.", "In all 26 whole reactions that were checked against tabulated enthalpies (of metal halides, carbonyls and RuO₄), all four methods put the way from the gaseous precursor to the film too far uphill, by a mean 1.6 to 1.9 eV a molecule (47% to 57% of the mean size). Their spread doesn't show this error, and how it's shared among the steps is unknown.", "That check is of clean faces. Among spectators only two values were checked, water's binding among O on Ru and CO's barrier to burning among O on Rh (with 0.44 of a layer, against the measured 0.5), and the mean absolute error was 0.18 eV (20% of the mean size) in rev-vdW-DF2, 0.33 (37%) in r²SCAN+rVV10, 0.18 (21%) in optB88-vdW and 0.27 (30%) in RPBE. These are too few for a pass.", "A lower arrangement may exist. A fragment that is no step's reactant has seldom had such a start.", "Of 161 random states and tops on covered faces, a search twice as long from another seed found one lower by over 0.1 eV for 29 (18%), by 1.12 eV at most, and only a higher one for 25. It found one for 1 of the 2 that had none.", "In 14 random cases with no spin in the narrower cells, VASP's r²SCAN+rVV10 gave the saddles' heights over their two ends within 0.008 eV of this program's on average (1.0% of their mean size), and 0.04 eV at worst."], "outcome": "The top is a saddle that was converged on DFT's forces, with a negative curvature along its mode. DFT relaxations from its two sides gave the structures before and after it. Those could stop at 0.05 eV/Å, so either may be a shelf and no true minimum. It's the highest point of a path of several stages, not all of which DFT followed.", "top_above_the_reactants_eV": {"covered": {"rev-vdW-DF2": 2.13, "r²SCAN+rVV10": 2.17, "optB88-vdW": 2.19, "RPBE": 2.88, "range": "0.75 eV, 32% of their mean size (0.06 eV without RPBE)"}}, "rates": {"about": "By transition-state theory, at kT/h over the highest in free energy of the top and the two sides, with no tunnelling, diffusion or count of equivalent paths. Where two fragments meet, a constant is per site, and is to be multiplied by both coverages. The adsorbate's atoms vibrate harmonically on a rigid slab, with imaginary modes and those under 50 cm⁻¹ raised to that, which understates the entropy of what is loosely bound. They leave out the layer's own vibrations and the entropy of its arrangements. The products apart have no energy here, so no rise to them is counted.", "°C": [200, 300, 400], "forward": {"rev-vdW-DF2_zero_point_change_to_the_top_eV": -0.09, "rev-vdW-DF2_prefactor_over_the_top_at_300_°C_per_s": "2.4e+12", "log10_rate_constant_per_s": {"rev-vdW-DF2": [-9.3, -5.5, -2.8], "r²SCAN+rVV10": [-9.8, -5.9, -3.2], "optB88-vdW": [-10.0, -6.1, -3.3], "RPBE": [-17.3, -12.1, -8.4], "range": [8.0, 6.6, 5.6], "range_without_RPBE": [0.7, 0.6, 0.5]}}}, "in_rev-vdW-DF2": {"apart": {"Ir(hfac)(CO)2*": "Ir to 3 Ir; C to 1 Ir (×2)", "O*": "O to 3 Ir"}, "along_the_path": {"before": {"eV_against_the_top_on_the_structures_mesh": -0.17, "parting_Ir1–O6_Å": 2.3, "forming_C10–O20_Å": 2.76, "bonded": "Ir to 3 Ir; C to 1 Ir (×2); O to 1 Ir (×3)"}, "top": {"eV_against_the_top_on_the_structures_mesh": 0.0, "parting_Ir1–O6_Å": 2.29, "forming_C10–O20_Å": 2.05, "bonded": "Ir to 3 Ir; C to 1 Ir (×2); O to 1 Ir (×3)"}, "after": {"eV_against_the_top_on_the_structures_mesh": -0.58, "parting_Ir1–O6_Å": 2.28, "forming_C10–O20_Å": 1.41, "bonded": "Ir to 3 Ir; C to 1 Ir (×2); O to 1 Ir (×3)"}}, "at_the_top": {"bonds_to_the_slab_Å": {"Ir1–Ir(s)": [2.6, 2.65, 2.81], "C4–Ir(s)": [2.12], "O6–Ir(s)": [2.08], "C7–Ir(s)": [2.21], "O11–Ir(s)": [2.04], "O20–Ir(s)": [1.84]}, "own_bonds_Å": {"Ir1–C2": 1.9, "C2–O3": 1.15, "Ir1–C4": 1.99, "C4–O5": 1.18, "Ir1–O6": 2.29, "O6–C7": 1.45, "Ir1–C8": 2.2, "C7–C8": 1.55, "C8–C10": 1.47, "C10–O11": 1.28, "C10–C12": 1.55, "C12–F13": 1.35, "C12–F14": 1.33, "C12–F15": 1.36, "C7–C16": 1.55, "C16–F17": 1.36, "C16–F18": 1.36, "C16–F19": 1.35}, "bader_charge_e": -1.22, "bader_charges_e": {"Ir1": 0.61, "C2": 0.99, "O3": -1.06, "C4": 0.86, "O5": -1.05, "O6": -0.87, "C7": 0.34, "C8": -0.1, "C10": 0.88, "O11": -1.03, "C12": 1.8, "F13": -0.62, "F14": -0.62, "F15": -0.61, "C16": 1.74, "F17": -0.62, "F18": -0.64, "F19": -0.63, "O20": -0.67}, "work_function_eV": {"the_layer_alone": 6.11, "with_it": 6.36}, "wavenumbers_cm-1": "272i 47 53 55 60 62 63 71 82 87 98 111 136 143 181 195 203 214 227 256 266 318 327 347 393 410 412 431 435 456 459 473 486 497 512 520 539 556 586 627 673 698 701 796 832 883 928 975 1053 1068 1083 1102 1154 1157 1218 1331 1402 1827 2023 2994", "to_the_nearest_spectators_Å": ["O11–O(l) 2.97", "F14–O(l) 3.43", "C4–O(l) 3.45"]}}, "notes": ["Some of the clean face's values are from a cell of another width.", "The clean face's top is no saddle.", "The two faces' tops are bound in unlike ways, so their difference includes a change of path."], "doubts": ["Some of these results are doubtful; see the notes after them."], "notes_on_the_results": {"doubts": ["Past the top the new bond has formed, but the products are still joined. DFT didn't follow the rest of the way, so the barrier may be too low."]}, "run_times": ["a search for a fragment's layers with the learned potential PET-MAD (179 atoms): 2,130 s on 16 vCPUs (AMD EPYC).", "anneals by molecular dynamics, and relaxations with a learned potential, and not DFT (158 atoms): 141 s on one shared H100.", "relaxations with a learned potential, and not DFT (158 atoms): 1 s on one shared H100.", "rev-vdW-DF2 relaxation of a slab in our DFT code, 4 runs (158 atoms): 162 to 243 s each on 16 vCPUs (AMD EPYC).", "a run of our DFT code that needed more memory, 3 runs (158 to 178 atoms): 214 to 340 s each on 16 vCPUs (AMD EPYC).", "rev-vdW-DF2 single point on a slab in our DFT code, with a search for lower electronic states, 3 runs (158 to 178 atoms): 683 to 1,111 s each on 32 vCPUs (AMD EPYC).", "a search for a fragment's poses with the learned potential PET-MAD (169 atoms): 2,943 s on 16 vCPUs (AMD EPYC).", "a search for a step's saddles with the learned potential PET-MAD, 3 runs (170 to 178 atoms): 7,833 to 10,625 s each on 16 vCPUs (AMD EPYC, Intel Xeon).", "a search for a fragment's poses among spectators with the learned potential PET-MAD (177 atoms): 2,332 s on 16 vCPUs (Intel Xeon).", "rev-vdW-DF2 search for a saddle and its ends in our DFT code, with the learned potential PET-MAD choosing the steps, 2 runs (178 atoms): 1,540 to 37,499 s each on 16 vCPUs (AMD EPYC, Intel Xeon).", "r²SCAN+rVV10 single point on a slab in our DFT code, with a search for lower electronic states, 2 runs (158 to 178 atoms): 910 to 1,685 s each on 16 vCPUs (AMD EPYC, Intel Xeon).", "optB88-vdW single point on a slab in our DFT code, with a search for lower electronic states, 2 runs (158 to 178 atoms): 325 to 388 s each on 16 vCPUs (AMD EPYC).", "RPBE single point on a slab in our DFT code, with a search for lower electronic states, 2 runs (158 to 178 atoms): 229 to 426 s each on 16 vCPUs (AMD EPYC, Intel Xeon).", "rev-vdW-DF2 single point on a slab in our DFT code, with a search for lower electronic states (158 atoms): 134 s on 16 vCPUs (AMD EPYC).", "rev-vdW-DF2 force constants of an adsorbate by finite differences in our DFT code, 4 runs (178 atoms): 1,945 to 5,523 s each on 16 vCPUs (AMD EPYC, Intel Xeon)."]}